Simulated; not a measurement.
{"formula": "YbZnPb", "space_group": "P6_3mc", "property": "Seebeck coefficient against doping and temperature", "of": {"carriers": "holes"}, "method": {"name": "Boltzmann equation at a constant relaxation time, on r²SCAN's bands with spin–orbit coupling", "program": "The DFT code and BoltzTraP2 26.3.1", "known_error": "In our tests on six undoped semimetals at 300 K, it had the wrong sign in four, and missed the measured coefficients by 9 to 177 μV/K. In later tests with the DFT code on ScAs and WSi₂, whose bands overlap by over 1 eV, it had the right signs, and missed their small coefficients by up to 7 μV/K. Our only test on a doped crystal whose bands overlap by over 0.1 eV in r²SCAN was Cu₃SbSe₄, which is really a semiconductor, and there it missed measured coefficients by up to 340 μV/K."}, "notes": ["Each mass is that of one parabolic band with as many holes and the same conductivity or Seebeck coefficient. Those are of the holes alone, and count the undoped crystal's own among them. The Seebeck mass is null where no such band was found.", "The values without an axis are for grains of all orientations side by side.", "While one sign of carrier conducts, the coefficient depends on how the relaxation time changes with energy, and not on its length. The second set of values has scattering in proportion to the density of states, which in doped crystals missed measurements by more, nearly always falling short, and sometimes had the wrong sign. Among undoped semimetals it had the measured sign in CoSi, NbP, NbAs, TaAs and ScAs, but on r²SCAN's bands not in Fe₂VAl.", "Doping only moves the Fermi level in the static crystal's bands, which is crude at 10²¹ per cm³. Phonon drag and polarons are left out, and whether the crystal can be so doped or so heated isn't calculated.", "The remaining notes are on the crystal's structure and ground state.", "r²SCAN binds trivalent Yb too weakly, by about 0.6 eV for each Yb atom beyond its usual error, and divalent YbCl₂ by 0.4, in our tests against measurement. It also puts Yb's filled 4f levels too high, which narrows the gap of a compound of divalent Yb or closes it."], "caution": "Some of these results are doubtful; see the notes after them.", "values": {"net_doping_per_cm3": [1e+18, 1e+19, 1e+20, 1e+21], "seebeck_coefficient_microvolt_per_K": {"300 K": [-57, -57, -58, -68], "600 K": [-69, -69, -70, -76], "900 K": [-69, -69, -70, -75]}, "seebeck_coefficient_with_scattering_by_density_of_states_microvolt_per_K": {"300 K": [-88, -88, -90, -110], "600 K": [-86, -86, -87, -99], "900 K": [-70, -70, -71, -79]}, "seebeck_coefficient_by_axis_microvolt_per_K": {"a": {"300 K": [-60, -60, -61, -72], "600 K": [-70, -70, -71, -78], "900 K": [-70, -70, -71, -76]}, "c": {"300 K": [-42, -42, -42, -44], "600 K": [-62, -62, -62, -66], "900 K": [-62, -62, -63, -67]}}, "conductivity_over_relaxation_time_1e18_per_ohm_m_s": {"300 K": [77, 77, 75, 60], "600 K": [120, 120, 120, 110], "900 K": [160, 160, 160, 150]}, "conductivity_over_relaxation_time_by_axis_1e18_per_ohm_m_s": {"a": {"300 K": [100, 99, 97, 77], "600 K": [160, 160, 160, 140], "900 K": [210, 210, 210, 200]}, "c": {"300 K": [32, 32, 31, 27], "600 K": [47, 47, 47, 42], "900 K": [62, 62, 62, 58]}}, "undoped_seebeck_coefficient_microvolt_per_K": {"300 K": -57, "600 K": -69, "900 K": -69}, "undoped_seebeck_coefficient_with_scattering_by_density_of_states_microvolt_per_K": {"300 K": -88, "600 K": -86, "900 K": -70}, "undoped_seebeck_coefficient_by_axis_microvolt_per_K": {"a": {"300 K": -60, "600 K": -70, "900 K": -70}, "c": {"300 K": -42, "600 K": -62, "900 K": -62}}, "undoped_conductivity_over_relaxation_time_1e18_per_ohm_m_s": {"300 K": 77, "600 K": 120, "900 K": 160}, "undoped_conductivity_over_relaxation_time_by_axis_1e18_per_ohm_m_s": {"a": {"300 K": 100, "600 K": 160, "900 K": 210}, "c": {"300 K": 32, "600 K": 47, "900 K": 62}}, "undoped_carriers_of_each_sign_per_cm3": {"300 K": 1.1e+21, "600 K": 1.7e+21, "900 K": 2.3e+21}, "fermi_level_below_the_valence_band_top_eV": {"300 K": [0.33, 0.33, 0.33, 0.35], "600 K": [0.26, 0.26, 0.26, 0.28], "900 K": [0.18, 0.18, 0.19, 0.21]}, "conductivity_mass_in_electron_masses": {"300 K": [1.5, 1.5, 1.6, 2.7], "600 K": [2.7, 2.7, 2.8, 3.9], "900 K": [4.9, 4.9, 5.0, 6.1]}, "seebeck_mass_in_electron_masses": {"300 K": [null, null, null, null], "600 K": [0.56, 0.56, 0.56, 0.51], "900 K": [1.4, 1.4, 1.4, 1.5]}, "overlap_of_these_bands_eV": 0.44}, "structure": {"cell": {"a": 4.711, "c": 7.506}, "sites": [["Yb", "2a", 0, 0, 0], ["Zn", "2b", "1/3", "2/3", 0.1854], ["Pb", "2b", "1/3", "2/3", 0.777]], "relaxed_in": "r²SCAN", "starting_structure": "a calculated one from the Materials Project"}, "ground_state": {"method": "r²SCAN", "program": "dft", "energy_above_hull_meV_per_atom": 0, "magnetic_order": "none"}, "notes_on_the_results": {"notes": ["The undoped crystal's own electrons and holes change the coefficient by 10 μV/K or more up to 10²¹ per cm³ at 300 K, up to 10²¹ at 600 K and up to 10²¹ at 900 K, and the second set's often at heavier doping and lower temperature too. Those values, of which some even have their sign reversed, hang on the overlap, and on giving electrons and holes the same relaxation time. r²SCAN can close a real gap.", "The bands have an overlap of 0.44 eV, against an overlap of 0.80 eV without spin–orbit coupling. A narrow gap or an overlap can change much with the method, and these results with it. r²SCAN puts empty f bands too low and filled ones too high, so these results would be unreliable if the narrow f bands of Yb lay near a band edge, which this calculation doesn't tell.", "Within 0.3 eV of their top, the valence bands have maxima at a point near k = (0.04, 0, 0.17) (one valley, in one spin–orbit branch) and at a point near k = (0, 0, 0.08) (2 valleys, 0.08 eV lower). Here k is in the reciprocal axes of the conventional cell. Valleys with a barrier of under 15 meV between them count as one. Where the coupling parts the spins, a valley that is named for a point may lie beside it.", "BoltzTraP2 interpolated the bands from 643 k-points that symmetry leaves distinct, and misses further points in and around the overlap by about 2 meV.", "If the real crystal has a gap, even HSE06 may leave it too narrow or closed, since the structure was relaxed without one, which can move the bonds that set it.", "The undoped values hang on the overlap, and the coefficient above all on the assumption that electrons and holes have the same relaxation time.", "No doping that was calculated gives the coefficient the carriers' own sign, so they have no power factor.", "The remaining notes are on the crystal's structure and ground state.", "Learned potentials relaxed some other structures of this formula and put them higher, and DFT didn't calculate them, so one may still be lower.", "Spin–orbit coupling takes the ground state's density of states at the Fermi level from 0.25 to 0.83 per eV per atom. So large a change may come from a sharp peak, and is then unreliable."]}, "run_times": {"this_property": ["r²SCAN+SOC single point with band energies, 4 runs (6 atoms, 486 k-points): from 18 s (bands at 30 k-points) to 68 s (bands at 249 k-points) on 16 vCPUs (AMD EPYC), summing to 2.8 min.", "BoltzTraP2, band interpolation and Boltzmann transport (6 atoms, 32 bands, 643 irreducible k-points): 41 s on 4 vCPUs (AMD EPYC).", "BoltzTraP2, band interpolation and search for valleys (6 atoms, 32 bands, 643 irreducible k-points): 26 s on 4 vCPUs (AMD EPYC).", "Together these used 49 vCPU-minutes."]}}